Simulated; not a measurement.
{"material": "amorphous SrTiO₃", "defect": "Ga in place of Ti", "method": "These results are calculated by density functional theory, in the hybrid HSE06 unless a key names another functional. The film is modelled by 6 periodic cells, with no surface, which were chosen from 8 for a low energy and a wide gap. First the learned potential PET-MAD-S 1.6 quenched them from the melt at about 60 K/ps, with springs to keep hot anions from pairing. r²SCAN then aged each by keeping whichever of over 100 local disturbances lowered it, and r²SCAN+rVV10 relaxed it to zero stress. Plain r²SCAN then relaxed its atoms once more. Each site is a random Ti atom of a cell. The film only relaxes about the defect, and isn't melted or annealed with it, so an impurity that was there during growth may be bonded otherwise. Our plane-wave PAW DFT code relaxed each charge at fixed volume and spin, first in r²SCAN (500 eV) from distorted starts and from the neighbouring charges' structures, and then in HSE06 (450 eV) from the best of those, at Γ. Spin–orbit coupling and zero-point motion are left out. Charged cells have Kumagai and Oba's correction, and vertical levels that of Gake et al., both in our own code, with the film's dielectric constants from perturbation theory in r²SCAN, at Γ in one to three of its cells.", "known_error": "In our tests, mostly on vacancies, H and main-group guests in oxides and nitrides, a site's thermodynamic level in HSE06 moved by 0.05 eV in VASP at the same structures (root mean square), by 0.2 in a cell four times as large, and by 0.2 with 60% more starts, which moved a mean of six sites by 0.1. Most hardly moved, and a few by 1 eV or more. Those starts moved HSE06's vertical levels by 0.4 eV, and formation energies in both HSE06 and r²SCAN by 0.2, apart from two sites in Si₃N₄. Where we compared them, HSE06's gaps of such cells lay from about 1.5 eV under measured ones (SiO₂ and AlN) to about 1 over (Nb₂O₅), so whether a level near an edge is in a real film's gap isn't settled.", "check_against_measurements": "In HSE06, eleven vertical levels in amorphous oxides were 0.9 eV from measured absorption, photoemission and detrapping energies (root mean square), which misses our bar of 0.6, though an absorption also has the attraction that these leave out. The error in a change was 1.2 eV, against 2.1 for predicting none. HSE06's thermodynamic levels in two silicate glasses failed against redox potentials in melts: under 80% of pairs were in order, and changes were worse than predicting none. A melt compensates each charge and these cells don't, and the errors follow the defect's charge, by about 1 eV for each unit.", "definitions": "A level is the Fermi level at which two relaxed charges are equal in energy, whatever barrier lies between them. A vertical level keeps the atoms of its first charge, and has no attraction between electron and hole. Each method's edges are its own highest filled and lowest empty levels of the same cell with nothing added. They can be tail states, and they and the film's own traps can lie on the miscoordinated atoms that a fast quench leaves. U is the level at which a charge gains an electron less that at which it loses one. It is given only at sites where every carrier is on or beside the defect, and the spin on the Ga changes in both steps with no bond between anions made or broken, so its mean needn't be the difference of the mean levels. A carrier counts as spread if under about half of it lies in a sphere of 15 atoms' volume. So small a cell can't hold a shallow, hydrogen-like state. A state with no unpaired electron is spin-restricted. Each method has its own state of each charge, which is the lowest that it found, except that one with a spread carrier has to be 0.7 eV lower to count, and one with a carrier trapped elsewhere 0.5 eV. Charges that weren't tried can be lower, as the film itself can trap further carriers. A bond is any contact within 0.45 Å of the covalent radii's sum that no third atom bridges at over 80°. Formation energies have the Fermi level at the method's own valence edge, and exchange atoms with α-Ga and ω-Ti. They leave out what the glass itself gained, where undoing the defect shows a gain. If the Ga held all the change, its formal valence would be the charge plus 4. An atom's spin or share is that in its Voronoi cell.", "charges_tried": ["0", "−1", "−2", "−3"], "site": "6 of 6", "place_angstrom": [2.25, -0.34, 5.41], "bonds_of_the_Ti_that_was_there_in_r2scan": "O at 1.74, O at 1.78, O at 1.86, O at 1.92 Å", "the_host_cells_atoms_by_number_of_bonds_in_r2scan": {"O": {"3": 15, "4": 42, "5": 6}, "Sr": {"6": 11, "7": 8, "8": 1, "9": 1}, "Ti": {"4": 4, "5": 14, "6": 3}}, "structure_before_relaxing_made_from_the_r2scan_host": {"lattice_angstrom": [[11.464, -0.147, -0.447], [-0.154, 11.948, -0.421], [-0.447, -0.413, 11.428]], "positions_angstrom": {"O1": [4.31, 3.38, 9.36], "O2": [9.69, 2.87, 1.45], "O3": [8.08, 9.52, 4.26], "O4": [0.43, 6.87, 7.25], "O5": [6.58, 5.36, 3.87], "O6": [7.07, 0.87, 1.46], "O7": [7.52, 3.92, 6.36], "O8": [5.19, -0.93, 2.92], "O9": [7.19, 2.65, 3.82], "O10": [8.88, 6.12, 5.21], "O11": [7.05, 2.69, 9.05], "O12": [3.0, 1.27, 5.42], "O13": [4.78, 1.73, 2.46], "O14": [0.93, 8.01, 1.34], "O15": [8.18, -0.38, 10.66], "O16": [4.66, 0.26, 7.65], "O17": [10.14, 4.43, 7.77], "O18": [1.79, -0.39, 3.72], "O19": [7.83, 6.13, 10.12], "O20": [3.42, 10.36, 5.35], "O21": [0.75, 3.83, 2.87], "O22": [0.67, 9.39, 8.2], "O23": [5.13, 7.46, 9.71], "O24": [3.5, 4.39, 2.93], "O25": [7.54, 9.97, 1.96], "O26": [10.21, 2.98, 10.03], "O27": [7.76, 8.87, 10.9], "O28": [2.24, 0.09, 9.33], "O29": [3.18, 11.22, 0.6], "O30": [6.79, 10.86, 7.37], "O31": [3.06, 5.73, 0.04], "O32": [0.88, 8.82, 4.51], "O33": [1.3, 3.81, 8.76], "O34": [4.83, 3.07, 6.74], "O35": [3.97, 6.83, 6.81], "O36": [10.84, 1.75, 5.72], "O37": [5.46, 8.34, 3.36], "O38": [3.59, 8.27, 0.69], "O39": [1.95, 7.58, 9.74], "O40": [10.67, 0.25, 8.13], "O41": [9.93, 7.79, 8.66], "O42": [2.42, 6.94, 3.24], "O43": [9.62, 3.89, 3.94], "O44": [1.74, 13.85, 0.25], "O45": [2.19, 4.71, 5.31], "O46": [6.28, 3.77, 1.0], "O47": [10.16, 11.2, 3.99], "O48": [0.96, -0.41, 6.83], "O49": [0.28, 11.16, 10.4], "O50": [0.02, 6.1, 3.89], "O51": [5.96, 10.94, -0.27], "O52": [9.46, 11.41, 1.33], "O53": [9.42, 10.22, 6.47], "O54": [11.48, 5.94, 9.88], "O55": [5.78, 5.48, 8.02], "O56": [9.65, 5.66, 1.39], "O57": [6.95, 8.0, 7.32], "O58": [5.99, 10.86, 4.99], "O59": [8.29, 12.49, 5.51], "O60": [6.77, 7.04, 0.91], "O61": [4.46, 1.14, -0.2], "O62": [4.41, 9.28, 7.78], "O63": [10.13, 8.52, 2.48], "Sr64": [3.89, 3.49, 0.31], "Sr65": [10.22, 7.59, -0.14], "Sr66": [6.01, 0.56, 9.74], "Sr67": [2.36, 1.96, 3.14], "Sr68": [8.29, 5.99, 7.67], "Sr69": [3.59, 9.28, 10.15], "Sr70": [4.72, 6.38, 1.99], "Sr71": [8.01, 7.13, 2.96], "Sr72": [2.77, 2.01, 7.79], "Sr73": [3.09, 5.48, 8.91], "Sr74": [3.0, 9.61, 2.59], "Sr75": [2.31, 8.43, 6.42], "Sr76": [10.79, 1.31, -0.15], "Sr77": [4.66, 5.04, 5.36], "Sr78": [9.36, 1.48, 3.55], "Sr79": [5.55, 1.36, 5.23], "Sr80": [10.24, 8.23, 5.43], "Sr81": [8.5, 9.7, 8.68], "Sr82": [-0.11, 4.65, 6.13], "Sr83": [9.02, 2.29, 7.72], "Sr84": [8.36, 4.29, -0.25], "Ti85": [6.25, 9.88, 3.34], "Ti86": [-0.22, 4.34, 9.6], "Ti87": [1.97, 5.11, 3.6], "Ti88": [6.66, 7.31, 10.78], "Ti89": [2.22, 7.31, 0.08], "Ti90": [5.35, 7.49, 7.83], "Ti91": [0.61, 7.66, 3.21], "Ti92": [0.2, 7.6, 8.84], "Ti93": [10.5, 12.01, 5.73], "Ti94": [10.42, 4.31, 2.32], "Ti95": [2.57, 0.51, -0.16], "Ti96": [5.1, 0.06, 1.31], "Ti97": [4.94, 10.64, 6.63], "Ti98": [9.34, 10.14, 2.73], "Ti99": [7.82, 10.8, 5.8], "Ti100": [5.7, 3.65, 8.21], "Ti101": [0.48, 11.2, 8.55], "Ti102": [7.86, 11.07, 0.25], "Ti103": [7.96, 4.55, 4.74], "Ti104": [6.44, 2.46, 2.19], "Ga105": [2.25, -0.34, 5.41]}}, "gap_in_hse06_ev": 4.64, "gap_in_r2scan_ev": 3.29, "levels": [{"charges": "0/−1", "above_valence_edge_in_hse06_ev": 1.39, "below_conduction_edge_in_hse06_ev": 3.25, "above_valence_edge_in_r2scan_ev": 0.72, "notes_on_hse06": ["Here the spin changes on the atoms beside the Ga, and hardly on the Ga itself."]}, {"charges": "−1/−2", "above_valence_edge_in_hse06_ev": 4.13, "below_conduction_edge_in_hse06_ev": 0.51, "above_valence_edge_in_r2scan_ev": 3.5, "notes_on_hse06": ["Here a carrier lies mainly on the film's atoms beyond the defect's first neighbours at charge −2, in a trap that the film has anyway or that the defect made."]}, {"charges": "−2/−3", "above_valence_edge_in_hse06_ev": 4.52, "below_conduction_edge_in_hse06_ev": 0.12, "above_valence_edge_in_r2scan_ev": 3.81, "notes_on_hse06": ["Here a carrier lies mainly on the film's atoms beyond the defect's first neighbours at charge −2 and −3, in a trap that the film has anyway or that the defect made."]}], "vertical_levels": [{"from_charge": "0", "to_charge": "−1", "above_valence_edge_in_hse06_ev": 2.94, "below_conduction_edge_in_hse06_ev": 1.7}, {"from_charge": "−1", "to_charge": "0", "above_valence_edge_in_hse06_ev": 0.11, "below_conduction_edge_in_hse06_ev": 4.53}], "states_in_hse06": [{"charge": "0", "unpaired_electrons": 1, "carriers": "on or beside the defect", "lowest_of_the_charges_tried_at_fermi_levels": "below 1.39 eV", "formation_energy_in_r2scan_ev": 5.84, "bonds_of_the_added_Ga": "O at 1.83, O at 1.83, O at 1.83, O at 1.84 Å", "atoms_with_most_spin": [{"atom": "O18", "spin": 0.74, "from_the_added_atom_angstrom": 1.8, "bonds": "Ga at 1.84, Sr at 2.52, Sr at 2.58 Å"}, {"atom": "O12", "spin": 0.27, "from_the_added_atom_angstrom": 1.8, "bonds": "Ga at 1.83, Sr at 2.43, Sr at 2.50, Sr at 2.54 Å"}], "unpaired_electrons_tried_in_either_method": [1], "starts": {"HSE06": 3, "r²SCAN": 8}, "largest_force_ev_per_angstrom": 0.036, "relaxed_positions_of_atoms_that_moved_over_0.15_angstrom": {"Ga105": [2.24, -0.4, 5.55]}}, {"charge": "−1", "unpaired_electrons": 0, "lowest_of_the_charges_tried_at_fermi_levels": "above 1.39 eV and below 4.13 eV", "formation_energy_in_r2scan_ev": 6.56, "correction_included_in_hse06_ev": 0.16, "bonds_of_the_added_Ga": "O at 1.80, O at 1.83, O at 1.89, O at 1.91 Å", "unpaired_electrons_tried_in_either_method": [0], "starts": {"HSE06": 1, "r²SCAN": 7}, "largest_force_ev_per_angstrom": 0.018, "relaxed_positions_of_atoms_that_moved_over_0.15_angstrom": {"Sr74": [2.86, 9.76, 2.58]}}, {"charge": "−2", "unpaired_electrons": 1, "carriers": "some trapped elsewhere in the film", "lowest_of_the_charges_tried_at_fermi_levels": "above 4.13 eV and below 4.52 eV", "formation_energy_in_r2scan_ev": 10.06, "correction_included_in_hse06_ev": 0.53, "bonds_of_the_added_Ga": "O at 1.79, O at 1.83, O at 1.89, O at 1.90 Å", "atoms_with_most_spin": [{"atom": "Ti96", "spin": 0.79, "from_the_added_atom_angstrom": 5.0, "bonds": "O at 1.93, O at 2.00, O at 2.02, O at 2.10, O at 2.12, O at 2.12 Å"}], "other_minima": [{"uncorrected_energy_over_this_in_hse06_ev": 0.13, "unpaired_electrons": 1}], "unpaired_electrons_tried_in_either_method": [1], "starts": {"HSE06": 2, "r²SCAN": 11}, "largest_force_ev_per_angstrom": 0.025, "relaxed_positions_of_atoms_that_moved_over_0.15_angstrom": {"Sr74": [2.86, 9.78, 2.53]}}, {"charge": "−3", "unpaired_electrons": 2, "carriers": "some trapped elsewhere in the film", "lowest_of_the_charges_tried_at_fermi_levels": "above 4.52 eV", "formation_energy_in_r2scan_ev": 13.87, "correction_included_in_hse06_ev": 1.09, "bonds_of_the_added_Ga": "O at 1.80, O at 1.84, O at 1.88, O at 1.91 Å", "atoms_with_most_spin": [{"atom": "Ti93", "spin": 0.82, "from_the_added_atom_angstrom": 3.3, "bonds": "O at 1.82, O at 2.01, O at 2.04, O at 2.12, O at 2.20, O at 2.33 Å"}, {"atom": "Ti96", "spin": 0.78, "from_the_added_atom_angstrom": 5.1, "bonds": "O at 1.94, O at 1.98, O at 2.02, O at 2.10, O at 2.10, O at 2.13 Å"}], "other_minima": [{"uncorrected_energy_over_this_in_hse06_ev": 0.59, "unpaired_electrons": 0}], "unpaired_electrons_tried_in_either_method": [0, 2], "starts": {"HSE06": 2, "r²SCAN": 19}, "largest_force_ev_per_angstrom": 0.025, "relaxed_positions_of_atoms_that_moved_over_0.15_angstrom": {"Sr74": [2.9, 9.78, 2.57]}}]}